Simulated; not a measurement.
{"title": "Diffusion of Bi through TaSi₂, by Si vacancies", "series": ["Bi in silicides, on a non-metal's site", "Guests in TaSi₂, on the Si site"], "method": "Plane-wave PAW DFT in our DFT code, in a neutral periodic cell of the ideal crystal, of fixed size, at 0 K, with no zero-point energy or spin–orbit coupling. The learned potential PET-OMat-S 1.0 proposed starting structures, and gives none of the values. r²SCAN relaxed them with quicker settings: a 2×2×2 k-mesh, a smearing of 0.2 eV, coarser grids, larger cores for a host's late metals, and plane waves that fade out around 390 eV. r²SCAN's energies are single points at those structures, on a 5×5×5 mesh (interpolated from a coarser one) with that cutoff at 390 eV and a search for lower electronic and magnetic states, and are extrapolated from a smearing of 0.1 eV to none. PBEsol, RPBE and optB86b-vdW gave single points on the coarse mesh, with spin only where r²SCAN has moments and with those structures stretched to each one's own lattice, and take r²SCAN's correction for the mesh. Tantalum has 13 valence electrons.", "search": "The potential found 25 forms and tried 77 paths between them. r²SCAN then made 17 relaxations, screened the saddles that could matter by single points, and made 9 climbing-image elastic bands, from bent starts. No saddle's vibrations were calculated. The search allows one vacancy, within 5.5 Å of the guest, and at most one host atom on a wrong site, so it leaves out clusters of vacancies. This is diffusion through the perfect lattice, while in a real film grain boundaries are often much faster.", "definitions": "The migration barrier is the highest saddle of the lowest path found on which the guest can travel without end, over the defect's lowest form. The pair has to travel as a whole, so the vacancy must also get round the guest, or leave it and come back. A binding energy is positive where the two attract. The activation energies are the highest saddle over the lone guest on its site, with and without the cost of making the vacancy, and hold at low temperature while few guests are paired. But where a vacancy costs less than the binding energy, most guests on these sites are paired in equilibrium, so the one with equilibrium vacancies counts from the pair, and equals the migration barrier. Clusters aren't allowed for. A guest that prefers another sort of site has to pay that difference too. A removed host atom goes to a reservoir at either of two limits. Each is where the host meets that pure element (body-centred cubic Ta; diamond-cubic Si) or, if that comes first, where the other element's vacancies cost nothing. Each method has its own limits, which are named as in r²SCAN. These are outer bounds, which ignore antisites, the host's other compounds and any that the guest would form. A relaxation volume is by how much the defect would swell the crystal at a fixed shape (which the bulk modulus also assumes), and directions are on the conventional cell's three axes.", "known_errors": "Against measurements, the main method's activation energies with equilibrium vacancies, taken at a pure element's chemical potential or midway between the two and not at these records' narrower limits, were 51% off on average (2.25 eV, and at worst 101% too high, for Mo in MoSi₂) for 10 cases in TiC, ZrC, NbC, NiAl, MoSi₂, TiSi₂, CoSi₂ and TiN, and 9 were too high. That misses our mark for the values. The other functionals erred alike. The cell's size and the search's limits explain a part. The rest, which wasn't tested, is probably that real samples are off stoichiometry, and diffuse by clusters of defects or along boundaries. So diffusion in a real film may be many decades faster. The barrier wasn't checked apart from the other terms. In tests, a final mesh 1.6 times as dense moved 9 barriers by 0.01 eV on average (0.4% of their size, and 0.03 eV at most), and 21 vacancies' formation energies by 0.03 eV on average (1.4% of their size, and 0.13 eV at most). Cells of twice the size moved 14 barriers by 0.09 eV on average (3.0% of their size, and 0.39 eV at most), and 12 vacancies' formation energies by 0.07 eV on average (2.3% of their size, and 0.29 eV at most). VASP in our DFT code's place moved 7 barriers by 0.01 eV on average (0.3% of their size, and 0.02 eV at most), and 4 vacancies' formation energies by 0.01 eV on average (0.3% of their size, and 0.02 eV at most). The search can miss a lower path or form. Of 53 routes that a test searched again, twice as hard and with other potentials, 4 ended with a saddle or a resting form over 0.1 eV lower, and 2 with one that much higher, by up to 23% of the barrier. Binding energies are less sure in proportion. The denser mesh moved 7 of them by 0.03 eV on average (9% of their size, and 0.06 eV at most), and the larger cells moved 10 by 0.04 eV (10%, and 0.14 eV at most).", "host": {"name": "TaSi₂", "structure": "CrSi₂ type", "space_group": "P6_222 (180)", "r²SCAN lattice constants, Å": [4.777, 4.777, 6.556], "r²SCAN bulk modulus, GPa": 196, "supercell": "162 sites, at least 13.11 Å from their images", "formation energy, eV per atom": {"r²SCAN": -0.46, "PBEsol": -0.58, "RPBE": -0.44, "optB86b-vdW": -0.45}, "r²SCAN mean Bader charges, e": {"Ta": 0.94, "Si": -0.47}, "r²SCAN chemical potentials, in eV from the pure elements'": {"Ta-rich": {"Ta": 0.0, "Si": -0.69}, "Si-rich": {"Ta": -1.38, "Si": 0.0}}}, "values": {"migration barrier, eV": {"r²SCAN": 1.48, "PBEsol": 1.49, "RPBE": 1.41, "optB86b-vdW": 1.42}, "vacancy's formation energy, eV": {"against pure Si": {"r²SCAN": 1.99, "PBEsol": 2.31, "RPBE": 1.81, "optB86b-vdW": 1.97}, "Ta-rich": {"r²SCAN": 1.3, "PBEsol": 1.44, "RPBE": 1.15, "optB86b-vdW": 1.29}, "Si-rich": {"r²SCAN": 1.99, "PBEsol": 2.31, "RPBE": 1.81, "optB86b-vdW": 1.97}}, "activation energy with equilibrium vacancies, eV": {"Ta-rich": {"r²SCAN": 1.78, "PBEsol": 1.97, "RPBE": 1.61, "optB86b-vdW": 1.77}, "Si-rich": {"r²SCAN": 2.47, "PBEsol": 2.84, "RPBE": 2.28, "optB86b-vdW": 2.45}}, "binding energy of the lowest pair, eV": {"r²SCAN": 1.0, "PBEsol": 0.96, "RPBE": 0.94, "optB86b-vdW": 0.93}, "activation energy at a fixed concentration of vacancies, eV": {"r²SCAN": 0.48, "PBEsol": 0.53, "RPBE": 0.47, "optB86b-vdW": 0.48}, "r²SCAN binding energy of a pair 4.78 Å apart, partly with the quicker settings, eV": 0.12, "the path's highest hop that moves the guest": {"in which": "the guest moves 1.92 Å", "its top over the lowest pair, eV": {"r²SCAN": 0.63, "PBEsol": 0.57, "RPBE": 0.49, "optB86b-vdW": 0.52}}, "directions": "That barrier is for travel along [0 0 1] or any equivalent. A vacancy that goes further than 5.5 Å from the guest wasn't tried, and might open more directions at that barrier.", "migration barrier in all three dimensions (an upper bound), eV": {"r²SCAN": 1.55, "PBEsol": 1.54, "RPBE": 1.47, "optB86b-vdW": 1.42}, "agreement": "r²SCAN, PBEsol, RPBE and optB86b-vdW put the migration barrier from 1.41 to 1.49 eV, a spread of 5% of r²SCAN's value."}, "rates": {"about": "Each is log₁₀ of a rate in s⁻¹, as ν exp(−E/kT) with that functional's energy. ν is 5.7 THz, the frequency in a sine-shaped well of the limiting hop's r²SCAN height, length and mass. That leaves out the entropy and the number of equivalent hops, which can add two or more decades, and an error of 0.1 eV is 0.75 decades at 400 °C.", "one pair's passages over the highest saddle": {"100 °C": {"r²SCAN": -7.3, "PBEsol": -7.3, "RPBE": -6.3, "optB86b-vdW": -6.4}, "400 °C": {"r²SCAN": 1.6, "PBEsol": 1.6, "RPBE": 2.2, "optB86b-vdW": 2.2}, "800 °C": {"r²SCAN": 5.8, "PBEsol": 5.8, "RPBE": 6.1, "optB86b-vdW": 6.1}}}, "the lowest form, in r²SCAN": {"form": "The guest is on a site of Si, 0.31 Å from its centre. Empty site: Si (2.2 Å from the guest).", "guest's nearest atoms' distances, Å": {"Ta": [2.67, 2.73, 2.85, 2.92, 2.96], "Si": [2.74, 2.82, 2.89, 3.02, 3.05, 3.1, 3.28]}, "guest's Bader charge, e": -0.26, "guest's Bader volume, Å³": 21.1, "guest's moment, μB": 0.0, "relaxation volume, Å³": 10.6, "atoms around the guest (x y z from it, Å)": "Ta 1.50 -0.86 2.03; Ta -2.35 1.33 -0.36; Si -2.29 -1.48 -0.25; Si 0.23 2.79 -0.29; Ta 0.17 1.33 -2.51; Si 0.11 -1.46 -2.49; Ta 0.16 -2.91 -0.27; Ta 2.63 1.34 -0.26; Si -1.02 -2.08 1.94; Si 2.67 -1.44 -0.25; Si 1.32 2.03 1.94; Si -2.16 -0.12 -2.47"}, "the highest saddle, in r²SCAN": {"on a hop in which": "an atom of Si moves 2.44 Å", "that atom's nearest atoms' distances, Å": {"Si": [2.42, 2.45], "Ta": [2.48, 2.51, 2.93, 3.09], "Bi": [2.94]}, "guest's nearest atoms' distances, Å": {"Si": [2.68, 2.71, 2.94, 2.97, 2.98, 3.1, 3.39, 3.44], "Ta": [2.74, 2.78, 2.78, 2.79, 3.01]}, "guest's Bader charge, e": -0.31, "guest's Bader volume, Å³": 20.4, "guest's moment, μB": 0.0, "relaxation volume, Å³": 13.3, "atoms around the guest (x y z from it, Å)": "Si 0.09 -1.42 -2.27; Si -1.13 0.75 2.35; Ta 0.24 1.57 -2.24; Ta -2.29 1.57 0.13; Ta 1.43 -0.62 2.31; Ta 0.22 -2.78 0.05; Si -2.70 -0.66 -0.95; Si 0.26 2.96 0.03; Si 2.69 -1.28 0.07; Ta 2.61 1.49 0.05; Si -1.05 -1.93 2.19; Si 2.63 0.07 -2.14; Si 1.38 2.23 2.23"}, "path": {"about": "Energies here are r²SCAN's with the quicker settings, over form A, which is the lowest with the final ones. These hops can be repeated without end, and each round advances the guest by 2.19 Å along [0 0 1] on average.", "forms": {"A": {"energy, eV": 0.0, "form": "The guest is on a site of Si, 0.31 Å from its centre. Empty site: Si (2.2 Å from the guest)."}, "B": {"energy, eV": 0.86, "form": "The guest is on a site of Si, 0.07 Å from its centre. Empty site: Si (3.1 Å from the guest)."}, "C": {"energy, eV": 0.34, "form": "The guest is on a site of Si, 0.19 Å from its centre. Empty site: Si (2.4 Å from the guest)."}}, "hops": [{"from": "A", "to": "B", "in which": "an atom of Si moves 2.67 Å", "top, eV": 1.28}, {"from": "B", "to": "C", "in which": "an atom of Si moves 2.44 Å", "top, eV": 1.47}, {"from": "C", "to": "B", "in which": "an atom of Si moves 2.44 Å", "top, eV": 1.47}, {"from": "B", "to": "A", "in which": "an atom of Si moves 2.67 Å", "top, eV": 1.28}, {"from": "A", "to": "A", "in which": "the guest moves 1.92 Å", "top, eV": 0.64}]}, "run_times": ["r²SCAN relaxation of the perfect supercell, in our DFT code (162 atoms): 145 s on 16 vCPUs (AMD EPYC).", "r²SCAN single points at the full cutoff, on the fine mesh with a search for lower electronic states, and on the coarse mesh, in our DFT code, 2 runs (161 to 162 atoms): 490 to 557 s each on 32 vCPUs (AMD EPYC).", "single points in PBEsol, RPBE, optB86b-vdW, in our DFT code, 2 runs (161 to 162 atoms): 177 to 196 s each on 8 vCPUs (AMD EPYC).", "relaxations of a reference crystal or molecule in each functional, in our DFT code, 8 runs (1 to 9 atoms): 5 to 50 s each on 8 vCPUs (AMD EPYC, Intel Xeon 6975P-C).", "a search for forms and paths with the learned potential PET-OMat-S 1.0, which only proposes structures (161 atoms): 514 s on 8 vCPUs (Intel Xeon).", "a stretch of the search for the lowest path, which is many r²SCAN relaxations and elastic bands, in our DFT code (161 atoms): 228 s on one H100.", "r²SCAN single points at the full cutoff, on the fine mesh with a search for lower electronic states, and on the coarse mesh, in our DFT code, 8 runs (161 to 162 atoms): 31 to 47 s each on one H100.", "single points in PBEsol, RPBE, optB86b-vdW, in our DFT code, 2 runs (161 to 162 atoms): 12 to 50 s each on one H100.", "a search for single sites' forms with the learned potential PET-OMat-S 1.0, which only proposes structures, 2 runs (161 to 162 atoms): 80 to 224 s each on 4 vCPUs (AMD EPYC, Intel Xeon).", "r²SCAN relaxations of one site, in our DFT code, 2 runs (161 to 162 atoms): 154 to 358 s each on 8 vCPUs (AMD EPYC, Intel Xeon 6975P-C)."]}